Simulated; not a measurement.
{"formula": "Na5Pr4Si4O16F", "space_group": "I-4", "property": "point defect", "of": {"defect": "interstitial H"}, "method": {"name": "r²SCAN supercell at one k-point, searched from several starting structures in PBEsol, corrected for its size, and set against HSE06's band edges", "program": "VASP 6.6.1, with our DFT code for the band edges and the permittivity, and pydefect 0.10.1 for the correction", "known_error": "Hydrogen's levels were 0.07 eV from measured ones on average in eight semiconductors, though in wide gaps it came out deep where a shallow state is also seen; formation energies were 0.5 eV off for Schottky and Frenkel pairs, nearly all in halides, and a like calculation of neutral oxygen vacancies was 0.8 eV off."}, "notes": ["Charges from +1 to −1 were calculated, in a supercell of 90 atoms whose images lie 11.8 Å apart. There, at one mean-value k-point, away from Γ, VASP relaxed eleven defect structures with PBEsol, and then, with r²SCAN, the best at each charge that the defect held. A relaxation stops, often at its first step in the second functional, once it is predicted to gain under 4 meV more in the first or 8 meV in the second, and that gain is counted. One that runs out of steps may have up to 50 meV left. The size correction (after Kumagai and Oba) uses a static permittivity of 10.5 to 16.8 by axis.", "Aligned by the mean electrostatic potential, HSE06's valence-band top lies 0.78 eV below r²SCAN's, and its conduction-band bottom 0.15 eV above r²SCAN's, whose gap is 5.30 eV with the supercell's settings. The 4f electrons of Pr are held in the core, so any band edge, level or trapping that they would bring is left out. Unless it is said below, a deep level stays put while those edges move, so its depth changes by that edge's shift.", "The competing phases have Pr only as trivalent, so a real phase with another valence could raise the defect's least cost.", "Only its likeliest places were calculated, so a lower one may have been missed. Only the nearest neighbours are listed, so longer bonds may be left out. HSE06 often makes so wide a gap too narrow, by a few tenths of an eV or, in the widest, by over 2 eV, so levels may lie further from one edge or both than is given, and one just inside the true gap may be missed. The edges' error also passes into the formation energies of charged states, and of those with a shallow or localised carrier.", "The remaining notes are on the crystal's structure and ground state.", "Pr is calculated as trivalent, with its 4f electrons held in the core, so their moment and levels are left out. Its PAW file is pslibrary's, regenerated with an added f projector that was set by agreement with VASP.", "Pr's filled 4f level can really lie above the anions' bands, and narrow the gap greatly.", "The gap in r²SCAN is usually too narrow, unless a real 4f level lies inside it."], "structure": {"cell": {"a": 12.019, "c": 5.495}, "sites": [["Na", "2a", 0, 0, 0], ["Na", "8g", 0.0885, 0.3947, 0.4839], ["Pr", "8g", 0.1177, 0.8155, 0.48], ["Si", "8g", 0.1008, 0.2478, 0.991], ["O", "8g", 0.0371, 0.2183, 0.7378], ["O", "8g", 0.0452, 0.1832, 0.22], ["O", "8g", 0.1052, 0.3825, 0.0333], ["O", "8g", 0.2018, 0.7715, 0.0493], ["F", "2b", 0, 0, 0.5]], "relaxed_in": "r²SCAN", "starting_structure": "a calculated one from the Materials Project"}, "values": {"host_band_gap_eV": 6.24, "stable_charges": [1, -1], "transition_levels": [{"charges": "+1/-1", "above_valence_band_eV": 4.09, "below_conduction_band_eV": 2.15}], "formation_energy_with_fermi_level_at_valence_band_top_eV": {"+1": -1.83, "0": 3.08, "-1": 6.35}, "formation_energy_with_fermi_level_in_mid_gap_eV": 1.29, "growth_for_these_energies": {"favours_the_defect": "most", "chemical_potentials_from_elements_at_0_K_eV": {"H": -0.71}, "in_equilibrium_with": ["H₂ gas at 1000 K and 1 bar"]}}, "ground_state": {"method": "r²SCAN", "program": "our DFT code", "energy_above_hull_meV_per_atom": 0, "magnetic_order_without_4f_moments": "none"}, "notes_on_the_results": {"notes": ["The level (+1/−1) takes more than one electron at once (negative U), and there the charge 0 lies 0.81 eV higher.", "At a charge of +1, it has 1 O at 1.10 Å. At a charge of −1, it has 4 Na at 2.06 Å.", "H₂ is taken as no richer than at 1000 K and 1 bar, and all else is at 0 K. Steam and hydrogen's other gaseous compounds are counted only as solids at 0 K, so in a crystal that hydrogen reduces easily the true formation energy is higher. With the Fermi level less than 1.83 eV above the valence-band top its energy is below zero, so it would form until it had pushed the Fermi level back."]}, "run_times": {"this_property": ["Our DFT code, r²SCAN single point (30 atoms, 24 k-points): 25 s on 4 vCPUs (Intel Xeon).", "Our DFT code, HSE06 single point with band energies (30 atoms, 24 k-points, bands at 1 k-point): 79 s on 16 vCPUs (AMD EPYC).", "Our DFT code, r²SCAN single point with band energies (30 atoms, 81 k-points, bands at 4 k-points): 14 s on 16 vCPUs (Intel Xeon).", "Our DFT code, r²SCAN DFPT Γ-point phonons, permittivity and Born charges with their ground state (30 atoms, 24 k-points): 25 min on 16 vCPUs (Intel Xeon).", "pydefect, finite-size charge corrections, 11 runs: 1 to 3 s each on 4 vCPUs (AMD EPYC), summing to 24 s.", "Its runs, timed or not, include those on the perfect crystal, and any on an element, but not those behind its hull of competing phases."]}}